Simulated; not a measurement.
{"formula": "PuOs2", "space_group": "P6_3/mmc", "property": "Bader charges", "method": {"name": "r²SCAN, with Bader's analysis of the density", "program": "our DFT code", "known_error": "In our tests on over 100 crystals, our DFT code's and VASP's mean charges of an element differed by 0.01 e in the median, and by about 0.3 e at most, in perchlorates, where our DFT code's match a calculation with all the electrons."}, "notes": ["Sites are numbered by element in the order of the structure's list, and are given only where an element's atoms differ by 0.05 e or more.", "A Bader charge is not an oxidation state: in a salt it's usually smaller, and in an alloy it also counts how the atoms share the space.", "Our own script averages the atoms' charges, and gives any maximum of the density on a bond between two like atoms of a non-metal or metalloid to those atoms.", "Electrons between the atoms, as in an electride, count as an atom's unless the density has a maximum there.", "The values leave out spin–orbit coupling.", "The remaining notes are on the crystal's structure and ground state.", "A partly filled 5f shell has several states in r²SCAN, and a calculation can end in one that is up to 0.1 eV per atom above the lowest, with another gap and another ranking of the magnetic orders. In our tests, r²SCAN's volumes for metals with moments on plutonium ran from 6% too small to 10% too large.", "The ground state's moments on plutonium are the spins alone, without the orbital moments that spin–orbit coupling brings. The real moments on plutonium, and their order, may be quite different, and in many such metals they vanish.", "DFT can miss strong correlation in the 5f bands of plutonium, so the real states at the Fermi level may be quite different.", "r²SCAN can give a metal moments that are too large, or that the real one lacks, and can choose the wrong order."], "structure": {"cell": {"a": 5.329, "c": 8.773}, "sites": [["Pu", "4f", "1/3", "2/3", 0.0688], ["Os", "2a", 0, 0, 0], ["Os", "6h", 0.8295, 0.659, 0.25]], "relaxed_in": "r²SCAN", "starting_structure": "a calculated one from the Materials Project"}, "values": {"mean_charges_e": {"Pu": 1.31, "Os": -0.66}, "charges_of_unlike_sites_e": {"Os1": -0.62, "Os2": -0.67}, "mean_basin_volumes_Å3": {"Pu": 17.9, "Os": 18.0}}, "ground_state": {"method": "r²SCAN", "program": "our DFT code", "energy_above_hull_meV_per_atom": 0, "magnetic_order": "ferrimagnetic"}, "run_times": {"this_property": ["Our DFT code, r²SCAN single point with Bader charges (12 atoms, 600 k-points, spin-polarised): 41 s on 16 vCPUs (AMD EPYC)."]}}